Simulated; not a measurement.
{"formula": "Sc4MgRh2Zn", "space_group": "R-3m", "property": "optical response and colour of a metal", "method": {"name": "r²SCAN", "program": "dft", "known_error": "In our tests on 21 metals, its reflectance near 633 nm missed the measured one by 4 percentage points in the median, but by 19 to 28 in copper, TiN and AuAl₂, and in an earlier test by 38 in VN."}, "notes": ["The spectrum is that of independent particles, without local fields or spin–orbit coupling. The free electrons' damping isn't calculated, but taken as 0.1 eV. The transitions between bands are smeared by 0.1 eV, and their lifetimes, which would smooth peaks and dips, are left out.", "A reflectance is a flat surface's at normal incidence, and the colour is that of its mirror reflection in daylight. They and ε are means over polarisations. The film is free-standing and has that mean ε, and the sunlight is AM1.5G. The sphere is far smaller than the wavelength, and a value for a range is a mean over photon energy. The dip is the lowest clear local minimum from 390 to 750 nm, and its place is only rough.", "The lowest plasmon is taken as the first energy at which ε₁ rises through zero with an ε₂ under 2, or under 5 if that zero is sharp. The strongest peak of energy loss can lie far higher. Over 8 eV ε₁ often grazes zero, so the plasmon can be many eV wide, and another zero could have counted. Its energy hasn't been tested against measurement."], "values": {"unscreened_plasma_energy_of_free_electrons_eV": 3.84, "least_unscreened_plasma_energy_over_polarisations_eV": 3.65, "polarisation_of_plasmon_and_onset": "none, as they are those of the mean ε", "lowest_plasmon_eV": 13.14, "interband_onset_eV": null, "reflectance_percent": {"450 nm": 40, "550 nm": 36, "633 nm": 37, "650 nm": 38}, "permittivity_at_633_nm": {"ε1": 1.6, "ε2": 8.9}, "dip_in_reflectance": {"wavelength_nm": 530, "reflectance_percent": 36}, "interband_ε2": {"0.5 eV": 74, "0.75 eV": 36, "1 eV": 26, "1.25 eV": 16, "1.5 eV": 9.7, "2 eV": 8.8, "3 eV": 12, "5 eV": 7.8}, "colour_CIELAB": {"L*": 67, "a*": 3, "b*": -4, "C*": 5}, "sunlight_absorbed_by_an_opaque_piece_percent": 46, "daylight_through_a_10_nm_film_percent": 42, "width_of_hyperbolic_range_eV": 0.0, "absorption_of_a_small_sphere_in_water_um2_per_um3": {"400 to 700 nm": 17, "700 to 1350 nm": 9.8}, "mean_interband_ε2_from_800_to_2500_nm": 28}, "structure": {"cell": {"a": 4.675, "c": 23.025}, "sites": [["Sc", "6c", 0, 0, 0.1283], ["Sc", "6c", 0, 0, 0.3787], ["Mg", "3a", 0, 0, 0], ["Rh", "6c", 0, 0, 0.2527], ["Zn", "3b", 0, 0, 0.5]], "relaxed_in": "r²SCAN", "starting_structure": "a calculated one from the Alexandria database"}, "ground_state": {"method": "r²SCAN", "program": "dft", "energy_above_hull_meV_per_atom": 57, "magnetic_order": "none"}, "notes_on_the_results": {"notes": ["The free electrons' plasma energy is 3.84 eV (3.9 across c and 3.6 along c). The mean ε₁ first rises through zero at 1.84 eV, but with an ε₂ of 8.8 that is too damped to count as a plasmon. The lowest zero that is sharp, or has little loss, is the plasmon at 13.14 eV.", "Up to 8 eV, the mean ε₂ of the transitions between bands has local peaks of 16 at 3.4 eV and 5.5 at 6.9 eV. It is already over 1 at 0.3 eV, the lowest energy that is looked at, so no onset is given. A clear window, in which it stays under 1 just above the plasmon, is looked for only where the plasmon lies under 5 eV.", "Between 0.5 and 5 eV, a small sphere of it in water absorbs with its most prominent peak at 1.75 eV, where its cross-section for each volume is 20 μm² per μm³ and ε is −1.3 + 8.7i for the polarisation that absorbs most. By 5 eV that cross-section has risen further, to 69. The sphere's plasmon needs ε₁ near −3.5 and a small ε₂."]}, "run_times": {"this_property": ["r²SCAN single point with independent-particle optics (8 atoms, 500 k-points, 124 bands, k·p interpolation between the k-points): 77 s on 4 vCPUs (AMD EPYC)."]}}